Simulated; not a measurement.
{"formula": "Sc4Pd7Ge6", "space_group": "Im-3m", "property": "orbital make-up of the electronic states", "method": {"name": "r²SCAN, with Löwdin's projections of the states", "program": "our DFT code", "known_error": "In our tests on 61 crystals, our DFT code and VASP agreed within 0.05 eV on a centre and 1 point on a share nine times in ten, but another choice of orbitals often changes a share by 10 to 60% of itself, and typically moves a centre by 0.1 eV, or by 0.3 for an early metal's d and 0.7 for a metal's p."}, "notes": ["Our DFT code projects the states on free atoms' orbitals, made orthogonal by Löwdin's method, and our own script averages over energy, so counts and shares are approximate.", "A shell's centre is the mean energy of the middle 80% of its filled states, over all its element's atoms, and its marks are the means around their 10% and 90% points. Its count includes its share of the bonds, so a formally empty shell has one too.", "Energies are from the Fermi level, and states are counted down to −12 eV, or −17 for Sc 3d, Ge 4s and Ge 4p. A shell may have gaps between its marks, so its centre is a mean and needn't be a level. Weight in a distant band can pull a mark far out, and the centre too.", "Densities of states are of both spins, and are converged to about 5%, except beside narrow peaks and in dips. Those at the Fermi level are averaged over about 0.1 eV, so beside a steep edge they take in its tail.", "The rest of the states lies in shells that aren't named, such as most elements' outer s, or in no orbital, as between the atoms. Most metals' empty p shells aren't projected on, so their neighbours' counts and shares take in part of that weight.", "The d shell of Sc is wide enough to take in part of the neighbours' states, so its weight in the filled states and at the Fermi level can be too high."], "values": {"filled_shells": {"Sc 3d": {"electrons_per_atom": 1.8, "centre_eV": -2.51, "lower_mark_eV": -6.5, "upper_mark_eV": -0.3}, "Pd 4d": {"electrons_per_atom": 9.2, "centre_eV": -4.0, "lower_mark_eV": -5.6, "upper_mark_eV": -2.3}, "Ge 4s": {"electrons_per_atom": 1.5, "centre_eV": -9.09, "lower_mark_eV": -10.9, "upper_mark_eV": -2.8}, "Ge 4p": {"electrons_per_atom": 3.0, "centre_eV": -3.63, "lower_mark_eV": -6.2, "upper_mark_eV": -0.9}}, "states_at_the_fermi_level_per_eV_per_atom": 0.54, "mean_states_per_eV_per_atom_in_ranges_from_the_fermi_level": {"−1.5 to 0 eV": 0.41, "−0.3 to 0 eV": 0.44, "0 to 0.3 eV": 0.73, "0 to 1.5 eV": 0.49}, "shares_at_the_fermi_level_percent": {"Sc 3d": 37, "Pd 4d": 28, "Ge 4p": 27, "Ge 4s": 4, "the rest": 3}, "states_at_the_fermi_level_per_eV_per_atom_of_its_element": {"Sc 3d": 0.86, "Pd 4d": 0.37, "Ge 4s": 0.056, "Ge 4p": 0.42}}, "structure": {"cell": {"a": 8.265}, "sites": [["Sc", "8c", 0.25, 0.25, 0.25], ["Pd", "2a", 0, 0, 0], ["Pd", "12d", 0.25, 0, 0.5], ["Ge", "12e", 0.3141, 0, 0]], "relaxed_in": "r²SCAN", "starting_structure": "a calculated one from the Alexandria database"}, "ground_state": {"method": "r²SCAN", "program": "our DFT code", "energy_above_hull_meV_per_atom": 21, "magnetic_order": "none"}, "notes_on_the_results": {"notes": ["Within 1.5 eV of the Fermi level the density of states, per eV and atom and averaged over about 0.1 eV, is highest (0.82) at +0.25 eV. It stays above half of that from −0.18 to +0.83 eV. Within 1.5 eV of the Fermi level it is lowest (0.17) at +1.10 eV."]}, "run_times": {"this_property": ["Our DFT code, r²SCAN single point with density of states (17 atoms, 6×6×6 k-mesh, 11×11×11 k-mesh for the density of states): 20 s on 16 vCPUs (AMD EPYC)."]}}